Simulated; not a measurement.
{"formula": "La4Bi2N2S", "space_group": "C2/m", "property": "optical response and colour of a metal", "method": {"name": "r²SCAN+rVV10", "program": "dft", "known_error": "In our tests on 21 metals, its reflectance near 633 nm missed the measured one by 4 percentage points in the median, but by 19 to 28 in copper, TiN and AuAl₂, and in an earlier test by 38 in VN."}, "notes": ["The spectrum is that of independent particles, without local fields or spin–orbit coupling. The free electrons' damping isn't calculated, but taken as 0.1 eV. The transitions between bands are smeared by 0.1 eV, and their lifetimes, which would smooth peaks and dips, are left out.", "A reflectance is a flat surface's at normal incidence, and the colour is that of its mirror reflection in daylight. They and ε are means over polarisations. The film is free-standing and has that mean ε, and the sunlight is AM1.5G. The sphere is far smaller than the wavelength, and a value for a range is a mean over photon energy.", "r²SCAN+rVV10 misplaces the f levels of La, so the transitions from or to them are unreliable.", "The lowest plasmon is taken as the first energy at which ε₁ rises through zero with an ε₂ under 2, or under 5 if that zero is sharp. The strongest peak of energy loss can lie far higher. Over 8 eV ε₁ often grazes zero, so the plasmon can be many eV wide, and another zero could have counted. Its energy hasn't been tested against measurement."], "values": {"unscreened_plasma_energy_of_free_electrons_eV": 2.05, "least_unscreened_plasma_energy_over_polarisations_eV": 0.58, "polarisation_of_plasmon_and_onset": "in the direction in which the crystal conducts best", "lowest_plasmon_eV": 12.46, "interband_onset_eV": null, "reflectance_percent": {"450 nm": 36, "550 nm": 34, "633 nm": 30, "650 nm": 29}, "permittivity_at_633_nm": {"ε1": 11, "ε2": 4.1}, "interband_ε2": {"0.5 eV": 3.2, "0.75 eV": 3.3, "1 eV": 3.9, "1.25 eV": 3.1, "1.5 eV": 3.1, "2 eV": 4.2, "3 eV": 10, "5 eV": 7.9}, "colour_CIELAB": {"L*": 64, "a*": -2, "b*": -4, "C*": 5}, "sunlight_absorbed_by_an_opaque_piece_percent": 69, "daylight_through_a_10_nm_film_percent": 48, "width_of_hyperbolic_range_eV": 0.32, "absorption_of_a_small_sphere_in_water_um2_per_um3": {"400 to 700 nm": 7.5, "700 to 1350 nm": 4.5}, "mean_interband_ε2_from_800_to_2500_nm": 3.3}, "structure": {"cell": {"a": 15.075, "b": 4.334, "c": 8.148, "beta": 110.57}, "sites": [["La", "4i", 0.2129, 0, 0.1447], ["La", "4i", 0.4736, 0, 0.2172], ["Bi", "4i", 0.1114, 0, 0.5362], ["N", "4i", 0.3272, 0, 0.0102], ["S", "2a", 0, 0, 0]], "relaxed_in": "r²SCAN+rVV10", "starting_structure": "a calculated one from the Alexandria database"}, "ground_state": {"method": "r²SCAN+rVV10", "program": "dft", "energy_above_hull_meV_per_atom": 25, "magnetic_order": "none"}, "notes_on_the_results": {"notes": ["The free electrons' plasma energy is 2.05 eV (2.5 along b, 2.5 along a and 0.6 perpendicular to the ab plane). The plasmon is given for light polarised in the direction in which the crystal conducts best. That polarisation's ε₁ first rises through zero at 0.72 eV, but with an ε₂ of 5.9 that is too damped to count as a plasmon. The lowest zero that is sharp, or has little loss, is the plasmon at 12.46 eV.", "Up to 8 eV, the mean ε₂ of the transitions between bands has local peaks of 4.0 at 1.0 eV and 11 at 3.4 eV. For light polarised in the direction in which the crystal conducts best, the ε₂ of the transitions between bands is already over 1 at 0.3 eV, the lowest energy that is looked at, so no onset is given. A clear window, in which it stays under 1 just above the plasmon, is looked for only where the plasmon lies under 5 eV.", "At 633 nm, by axis, ε is 7.0 + 2.5i along b, 12 + 6.1i at 32° from a and 14 + 3.6i at 52° from c. Depending on the polarisation, the reflectance runs from 22 to 34%, a contrast of 12 points.", "Between 0.5 and 5 eV, a small sphere of it in water absorbs with its most prominent peak at 0.66 eV, where its cross-section for each volume is 8.7 μm² per μm³ and ε is −2.8 + 5.3i for the polarisation that absorbs most. By 5 eV that cross-section has risen further, to 54. The sphere's plasmon needs ε₁ near −3.5 and a small ε₂.", "From 0.3 eV, the lowest energy that is looked at, to 0.62 eV the crystal is hyperbolic: ε₁ is negative for one polarisation and positive for another, and in both larger in size than ε₂. The loss matters least at 0.48 eV, where ε is −19 + 10i along b and 9.8 + 1.3i perpendicular to the ab plane. Its upper end is set by the negative ε₁, and just beyond it ε is −4.8 + 5.2i along b."]}, "run_times": {"this_property": ["r²SCAN+rVV10 single point with independent-particle optics (9 atoms, 270 k-points, 163 bands, k·p interpolation between the k-points): 63 s on 16 vCPUs (AMD EPYC)."]}}